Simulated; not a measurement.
{"material": "amorphous SiO₂/largely crystalline HfO₂ with an oxide layer of 75% Ti and 25% Be", "family": "dipole layers between amorphous silica and largely crystalline hafnia", "design": {"dopant": "Ti", "codopant": "Be", "share": 25}, "added_cations_1e14_per_cm2": {"Be": 1.81, "Ti": 5.44}, "method": "Learned potentials made this structure. NEP89 quenched the two films, and PET-MAD relaxed them, and then, with every mass set to 25 u, melted the middle of the stack at 5000 K, held it at 3200 K for 4.5 ps, cooled it to 1400 K in 9 ps and then to 100 K, and relaxed it. r²SCAN at 500 eV (PAW, Γ point, dipole correction) then relaxed it for up to 12 steps, towards 0.12 eV/Å. Atoms tagged 0 stayed where the potentials put them, and those tagged 2 moved as one body. The undoped stacks' and crystalline oxides' values were calculated beforehand in the DFT code, with the same PAW files. A threshold shift is the vacuum step of a blank, which is the same stack with a layer of HfO₂, less this stack's.", "check_against_measurements": "This method missed its check: for six elements, differences between mean shifts were 0.32 V off, where 0.25 was allowed and predicting no change gives 0.44. That supports a large change's direction, and not its size. The other quantities are unchecked. No measured shift was compared for Be. Measured with Ti alone, in other stacks: about +0.25 V for 1 nm of its oxide (Maeng et al., Applied Physics Letters 96, 082905, 2010).", "limits": "There is no silicon channel, gate metal or fixed charge, and the layer was put at the interface by hand. The potentials have no explicit long-range electrostatics. PET-MAD's energies favour large dipoles more than r²SCAN's do, so it probably exaggerates differences between layers. The slab's free faces can set its gap. The melt's height is fixed by an assumed volume for each oxide, which the added thickness mostly repeats.", "note": "This is one small glass. Its step scatters from glass to glass by 0.6 to 1.2 V, depending on the layer, so only the mean of many is a prediction. A state's shares are as the DFT code divides it among the atoms, and another division would give other shares.", "zero_of_the_shifts": "The blank only adds HfO₂ to HfO₂, which should shift nothing, yet its vacuum step lies 0.26 ± 0.05 V from that of the stack with no layer, for an unknown cause. So the zero of these shifts is unsure by about that much, and those from the blank were mostly more negative than the measured ones. This layer's mean shift is negative from the blank and positive from the stack with no layer, so the calculation doesn't show which way it moves a threshold.", "threshold_shift_of_all_cells_V": {"mean": -0.066, "standard_error": 0.066, "cells": 126, "mean_from_the_stack_with_no_layer": 0.199}, "r2SCAN": {"vacuum_step_hafnia_less_silica_eV": -1.761, "slab_gap_eV": 3.107, "highest_filled_state_shares": {"O": 0.95, "Si": 0.02, "Hf": 0.01, "Be": 0.0, "Ti": 0.02}, "lowest_empty_state_shares": {"O": 0.2, "Si": 0.0, "Hf": 0.03, "Be": 0.0, "Ti": 0.77}, "threshold_shift_V": 0.373, "largest_force_left_eV_per_angstrom": 0.118, "dopants": {"Be": {"effective_coordination_number": 3.46, "oxygen_bond_angstrom": 1.601, "share_of_its_oxygens_on_Si": 0.17, "share_of_its_oxygens_on_Hf": 0.5}, "Ti": {"effective_coordination_number": 4.47, "oxygen_bond_angstrom": 1.885, "share_of_its_oxygens_on_Si": 0.36, "share_of_its_oxygens_on_Hf": 0.52}}, "Si_O_Si_bridges": 43, "oxygens_on_one_Si": 10, "O_O_bonds": 0}, "structure_from_the_learned_potentials": {"cell_angstrom": [10.5, 10.5, 28.0], "elements": "O O O Si O O Si Si O O O O O O Si O O Si Si O O O Si O O Si Si Si Si O O O Si Si O O O O O O O O O Si O Si O O O O O O Si Si Si O Si O Si O Si O O Si O Si Si O O O O O O O Hf O O O Hf O O O Hf O O O O Hf Hf Hf O Hf Hf Hf O Hf Hf O Hf O Hf Hf O O O Hf Hf O O O O O Hf O O O Hf O O O Hf Hf O Hf O Hf Hf O O O O O O O O O Hf O O O O O O O Be O O O O O Be Ti O O Ti O O O O Ti O Ti Ti Ti O O", "tags": "0010101110110011100001100000111101010111100011001100110001111111000011002121222112111212221121211121112122122111121222122221211111122211222212121111111111111111111111", "positions_angstrom": [[1.993, 1.491, 8.633], [4.124, 2.274, 7.236], [0.357, 9.263, 12.326], [9.264, 4.665, 5.712], [8.538, 8.597, 9.652], [5.684, 2.677, 5.205], [5.199, 0.098, 9.24], [3.52, 4.077, 10.918], [8.44, 0.482, 10.244], [8.797, 4.752, 7.267], [4.672, 0.933, 15.458], [0.628, 5.708, 9.429], [2.145, 7.383, 7.697], [10.11, 0.345, 8.389], [6.284, 5.394, 10.373], [8.484, 6.524, 13.656], [3.504, 3.612, 9.385], [0.971, 0.713, 7.626], [4.201, 2.12, 5.631], [4.209, 0.537, 5.269], [8.827, 8.846, 5.722], [3.82, 2.745, 11.769], [8.785, 10.068, 8.961], [0.707, 1.694, 6.343], [6.186, 9.282, 5.701], [2.077, 8.446, 6.464], [9.853, 7.606, 6.032], [4.667, 9.713, 6.089], [3.698, 1.129, 11.774], [7.355, 8.391, 12.06], [7.842, 8.61, 14.755], [6.653, 4.645, 8.961], [0.854, 7.152, 8.661], [8.36, 3.912, 12.118], [7.365, 2.613, 7.336], [4.79, 5.093, 10.956], [4.688, 10.034, 7.678], [3.962, 0.458, 10.288], [2.553, 7.903, 12.11], [0.992, 8.249, 9.875], [2.209, 0.807, 12.391], [10.065, 7.369, 7.658], [2.804, 2.816, 5.058], [7.881, 3.848, 8.254], [6.172, 1.447, 9.478], [7.613, 1.849, 10.187], [1.689, 9.894, 7.068], [1.978, 3.761, 7.335], [9.886, 4.222, 11.523], [6.454, 6.947, 10.032], [3.549, 8.567, 5.788], [7.71, 10.076, 7.725], [5.607, 1.3, 14.138], [0.564, 5.249, 11.029], [2.926, 2.761, 8.203], [8.186, 3.61, 5.039], [1.425, 3.113, 5.949], [6.016, 9.408, 9.946], [7.316, 7.636, 13.495], [0.192, 7.789, 15.475], [7.115, 8.345, 10.453], [0.299, 6.635, 11.832], [7.628, 2.496, 11.664], [1.08, 8.033, 11.499], [9.304, 6.249, 5.295], [7.235, 2.443, 5.714], [7.643, 9.903, 6.114], [7.726, 0.898, 5.423], [8.556, 2.964, 9.414], [2.066, 4.667, 11.345], [0.268, 4.088, 5.379], [0.856, 7.983, 5.48], [8.368, 4.851, 22.908], [9.511, 8.457, 19.213], [1.824, 3.098, 22.532], [5.801, 2.878, 14.135], [8.366, 1.351, 22.904], [0.353, 10.099, 21.147], [9.739, 8.348, 21.434], [4.216, 1.365, 19.302], [7.014, 8.473, 19.125], [0.351, 3.1, 21.145], [5.544, 8.461, 17.647], [6.798, 3.011, 16.879], [9.504, 4.788, 19.198], [3.076, 10.106, 20.949], [4.231, 8.33, 19.239], [1.825, 10.099, 22.535], [1.825, 6.597, 22.528], [7.076, 6.598, 22.536], [4.317, 3.121, 17.436], [2.86, 3.107, 18.823], [4.491, 8.351, 21.431], [2.762, 10.042, 18.929], [3.119, 8.351, 22.901], [8.168, 10.181, 18.811], [8.043, 6.63, 18.839], [7.012, 4.758, 18.956], [7.072, 3.098, 22.533], [1.517, 6.584, 17.211], [8.225, 3.04, 18.743], [0.272, 4.734, 17.51], [0.676, 1.35, 22.961], [4.692, 8.484, 15.742], [3.119, 4.848, 22.899], [9.739, 1.349, 21.433], [0.561, 1.398, 17.107], [5.928, 8.352, 22.961], [5.601, 3.098, 21.143], [9.91, 0.297, 14.475], [9.455, 1.315, 19.292], [4.116, 10.218, 17.454], [5.452, 1.399, 17.551], [3.078, 6.6, 20.945], [6.59, 6.745, 17.413], [5.603, 6.6, 21.146], [4.486, 1.348, 21.433], [0.678, 4.852, 22.958], [9.438, 6.691, 17.366], [8.327, 10.099, 20.95], [7.074, 10.099, 22.533], [9.737, 4.849, 21.434], [8.369, 8.349, 22.906], [5.514, 4.859, 17.598], [0.678, 8.346, 22.959], [2.846, 6.551, 18.813], [0.266, 8.308, 17.523], [0.358, 5.283, 15.433], [1.683, 8.295, 19.074], [4.147, 6.45, 17.224], [9.621, 2.905, 17.241], [8.326, 6.599, 20.95], [0.353, 6.598, 21.139], [5.927, 4.849, 22.958], [6.933, 1.426, 18.95], [1.583, 3.184, 17.167], [4.49, 4.849, 21.429], [5.925, 1.348, 22.959], [3.072, 3.094, 20.946], [3.118, 1.35, 22.909], [4.227, 4.887, 19.288], [8.323, 3.102, 20.949], [1.697, 4.842, 19.031], [5.605, 10.1, 21.14], [1.374, 6.603, 15.555], [1.68, 1.296, 18.802], [7.09, 0.697, 14.491], [2.8, 6.758, 14.656], [8.296, 3.831, 13.722], [6.778, 10.138, 17.143], [2.635, 7.919, 13.597], [7.026, 3.928, 15.094], [5.813, 7.092, 13.803], [5.56, 5.088, 15.525], [9.342, 6.325, 15.277], [1.652, 9.86, 17.097], [7.381, 5.058, 11.506], [2.377, 9.333, 14.31], [8.222, 5.068, 16.005], [1.024, 10.442, 13.505], [9.454, 10.178, 17.081], [8.367, 10.228, 15.304], [4.596, 6.764, 15.181], [3.082, 10.33, 15.72], [4.86, 0.653, 12.841], [1.833, 1.1, 15.404]]}, "structure_after_r2SCAN": {"cell_angstrom": [10.5, 10.5, 28.0], "elements": "O O O Si O O Si Si O O O O O O Si O O Si Si O O O Si O O Si Si Si Si O O O Si Si O O O O O O O O O Si O Si O O O O O O Si Si Si O Si O Si O Si O O Si O Si Si O O O O O O O Hf O O O Hf O O O Hf O O O O Hf Hf Hf O Hf Hf Hf O Hf Hf O Hf O Hf Hf O O O Hf Hf O O O O O Hf O O O Hf O O O Hf Hf O Hf O Hf Hf O O O O O O O O O Hf O O O O O O O Be O O O O O Be Ti O O Ti O O O O Ti O Ti Ti Ti O O", "tags": "0010101110110011100001100000111101010111100011001100110001111111000011002121222112111212221121211121112122122111121222122221211111122211222212121111111111111111111111", "positions_angstrom": [[1.993, 1.491, 8.633], [4.124, 2.274, 7.236], [0.534, 9.243, 12.322], [9.264, 4.665, 5.712], [8.595, 8.568, 9.567], [5.684, 2.677, 5.205], [5.249, 0.086, 9.195], [3.617, 4.085, 10.89], [8.457, 0.437, 10.229], [8.797, 4.752, 7.267], [4.995, 1.012, 15.248], [0.714, 5.703, 9.401], [2.145, 7.383, 7.697], [10.11, 0.345, 8.389], [6.356, 5.396, 10.384], [8.735, 6.537, 13.454], [3.548, 3.612, 9.364], [0.971, 0.713, 7.626], [4.201, 2.12, 5.631], [4.209, 0.537, 5.269], [8.827, 8.846, 5.722], [3.979, 2.765, 11.729], [8.809, 10.051, 8.929], [0.707, 1.694, 6.343], [6.186, 9.282, 5.701], [2.077, 8.446, 6.464], [9.853, 7.606, 6.032], [4.667, 9.713, 6.089], [3.832, 1.158, 11.676], [7.57, 8.507, 11.972], [8.126, 8.595, 14.627], [6.673, 4.649, 8.967], [0.854, 7.152, 8.661], [8.519, 3.864, 11.986], [7.365, 2.613, 7.336], [4.857, 5.124, 10.939], [4.688, 10.034, 7.678], [4.007, 0.473, 10.204], [2.733, 7.928, 11.898], [0.959, 8.27, 9.845], [2.344, 0.847, 12.273], [10.065, 7.369, 7.658], [2.804, 2.816, 5.058], [7.881, 3.848, 8.254], [6.22, 1.434, 9.455], [7.662, 1.816, 10.149], [1.689, 9.894, 7.068], [1.978, 3.761, 7.335], [10.01, 4.196, 11.367], [6.552, 6.946, 10.083], [3.549, 8.567, 5.788], [7.71, 10.076, 7.725], [5.886, 1.348, 13.893], [0.693, 5.244, 10.985], [2.926, 2.761, 8.203], [8.186, 3.61, 5.039], [1.425, 3.113, 5.949], [6.052, 9.389, 9.911], [7.585, 7.669, 13.344], [0.548, 7.814, 15.189], [7.196, 8.368, 10.4], [0.475, 6.617, 11.821], [7.736, 2.454, 11.627], [1.207, 8.034, 11.442], [9.304, 6.249, 5.295], [7.235, 2.443, 5.714], [7.643, 9.903, 6.114], [7.726, 0.898, 5.423], [8.588, 2.949, 9.383], [2.169, 4.646, 11.337], [0.268, 4.088, 5.379], [0.856, 7.983, 5.48], [8.811, 4.891, 22.613], [9.926, 8.465, 18.947], [2.266, 3.138, 22.237], [6.121, 2.918, 13.915], [8.808, 1.392, 22.609], [0.795, 10.14, 20.852], [10.181, 8.389, 21.138], [4.648, 1.403, 19.019], [7.416, 8.536, 18.821], [0.793, 3.141, 20.85], [5.935, 8.501, 17.353], [7.193, 3.038, 16.634], [9.924, 4.837, 18.896], [3.518, 10.146, 20.654], [4.647, 8.359, 18.953], [2.267, 10.14, 22.239], [2.267, 6.638, 22.233], [7.518, 6.639, 22.241], [4.717, 3.167, 17.166], [3.261, 3.139, 18.538], [4.933, 8.391, 21.135], [3.163, 10.058, 18.657], [3.561, 8.391, 22.605], [8.582, 10.215, 18.533], [8.447, 6.67, 18.554], [7.425, 4.792, 18.687], [7.514, 3.139, 22.238], [1.901, 6.618, 16.927], [8.628, 3.086, 18.45], [0.686, 4.757, 17.214], [1.118, 1.39, 22.665], [5.022, 8.509, 15.48], [3.561, 4.889, 22.603], [10.181, 1.39, 21.138], [0.906, 1.427, 16.899], [6.37, 8.393, 22.666], [6.043, 3.138, 20.847], [10.149, 0.391, 14.367], [9.919, 1.354, 18.968], [4.518, 10.244, 17.196], [5.84, 1.443, 17.291], [3.52, 6.641, 20.649], [6.966, 6.782, 17.167], [6.046, 6.641, 20.851], [4.928, 1.389, 21.138], [1.12, 4.892, 22.663], [9.806, 6.747, 17.072], [8.769, 10.14, 20.654], [7.516, 10.14, 22.237], [10.179, 4.89, 21.138], [8.811, 8.39, 22.611], [5.912, 4.913, 17.35], [1.12, 8.387, 22.664], [3.233, 6.59, 18.534], [0.653, 8.338, 17.238], [0.703, 5.31, 15.165], [2.083, 8.317, 18.804], [4.53, 6.491, 16.955], [9.998, 2.951, 16.941], [8.768, 6.64, 20.655], [0.796, 6.639, 20.844], [6.369, 4.889, 22.662], [7.365, 1.45, 18.668], [1.964, 3.192, 16.904], [4.932, 4.889, 21.133], [6.367, 1.389, 22.664], [3.514, 3.135, 20.65], [3.56, 1.391, 22.613], [4.642, 4.937, 19.012], [8.765, 3.143, 20.653], [2.111, 4.875, 18.742], [6.047, 10.141, 20.845], [1.704, 6.631, 15.27], [2.114, 1.327, 18.533], [7.34, 0.656, 14.196], [3.104, 6.785, 14.394], [8.657, 3.782, 13.588], [7.187, 10.197, 16.826], [2.932, 7.967, 13.371], [7.361, 3.958, 14.882], [6.085, 7.099, 13.574], [5.895, 5.12, 15.285], [9.674, 6.346, 15.034], [2.034, 9.887, 16.849], [7.469, 4.999, 11.482], [2.71, 9.366, 14.096], [8.542, 5.116, 15.811], [1.246, 10.472, 13.43], [9.831, 10.157, 16.847], [8.594, 10.259, 15.123], [4.887, 6.77, 14.944], [3.435, 10.363, 15.473], [5.05, 0.665, 12.672], [2.143, 1.104, 15.163]]}, "run_times": ["melt and quench of 2 cells with the learned potential PET-MAD, 64 runs (166 atoms): 2,324 to 5,666 s each on 4 vCPUs (AMD EPYC, Intel Xeon).", "r²SCAN relaxation, 128 runs (166 atoms): 115 to 806 s each on 16 vCPUs (AMD EPYC, Intel Xeon).", "HSE06 single point, 4 runs (166 atoms): 637 to 804 s each on 16 vCPUs (AMD EPYC, Intel Xeon)."]}